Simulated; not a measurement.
{"formula": "TaNbRhPt", "space_group": "Pmmm", "property": "relaxed structure and formation energy", "method": {"name": "r²SCAN", "program": "dft", "known_error": "On alloys and other crystals with few anions or none in our tests, it missed measured formation enthalpies by 0.05 eV per atom and volumes by 1.5% on average. Its competing phases and elements may have used any of our builds. Put on one zero, their energies agreed within 0.13 meV per atom in nine of ten, but about one magnetic run in fifty ended in another state."}, "notes": ["A learned potential took the relaxation's first steps, and DFT finished it. No distortion of lower symmetry was looked for, except any that an order of spins or orbitals brings, so the crystal may be unstable against one.", "The values with spin–orbit coupling rest on a further run, with no atom moved. All the others leave it out.", "The hull is built from a list of measured and predicted phases of these elements, in the same method. Most of those were relaxed by a learned potential and then loosely by DFT, which in a few left the potential's cell as it was.", "In our tests the cohesive energies of 22 transition metals missed by 0.4 eV per atom on average, and a compound carries its elements' errors in proportion.", "The states at the Fermi level are averaged over about 0.1 eV.", "The formation energy is relative to bcc Ta, bcc Nb, fcc Rh and fcc Pt.", "Our list of phases has no other structure of this formula, so none was compared."], "structure": {"cell": {"a": 3.981, "b": 3.998, "c": 3.987}, "sites": [["Ta", "1a", 0, 0, 0], ["Nb", "1f", 0.5, 0.5, 0], ["Rh", "1g", 0, 0.5, 0.5], ["Pt", "1d", 0.5, 0, 0.5]], "relaxed_in": "r²SCAN", "before_relaxation": {"source": "a calculated one from the Alexandria database", "space_group": "Pmmm", "cell": {"a": 3.999, "b": 4.019, "c": 4.036}, "sites": [["Ta", "1a", 0, 0, 0], ["Nb", "1f", 0.5, 0.5, 0], ["Rh", "1g", 0, 0.5, 0.5], ["Pt", "1d", 0.5, 0, 0.5]]}}, "values": {"formation_energy_eV_per_atom": -0.62, "energy_above_hull_meV_per_atom": 2, "cohesive_energy_eV_per_atom": 7.0, "band_gap_eV": 0.0, "states_at_fermi_level_per_eV_per_atom": 0.65, "unenhanced_sommerfeld_coefficient_mJ_per_K2_per_mol_of_atoms": 1.54, "density_g_per_cm3": 14.97, "volume_Å3_per_atom": 15.86, "magnetic_order": "none", "formation_energy_with_spin_orbit_eV_per_atom": -0.621, "band_gap_with_spin_orbit_eV": 0.0, "states_at_fermi_level_with_spin_orbit_per_eV_per_atom": 0.64, "dimensions_of_bonding": 3, "is_polar": false, "nearest_neighbours_Å": {"Nb–Rh": 2.82, "Ta–Pt": 2.82}, "neighbours": {"Ta": "4 Pt at 2.82 Å, 4 Nb at 2.82 Å and 4 Rh at 2.82 Å [cuboctahedron]", "Nb": "4 Rh at 2.82 Å, 4 Ta at 2.82 Å and 4 Pt at 2.82 Å [cuboctahedron]", "Rh": "4 Nb at 2.82 Å, 4 Pt at 2.82 Å and 4 Ta at 2.82 Å [cuboctahedron]", "Pt": "4 Ta at 2.82 Å, 4 Rh at 2.82 Å and 4 Nb at 2.82 Å [cuboctahedron]"}, "shortest_distances_of_other_pairs_Å": {"Ta–Ta": 3.98, "Nb–Nb": 3.98, "Rh–Rh": 3.98, "Pt–Pt": 3.98}, "lowest_mixture_of_other_formulas": [{"formula": "Ta2RhPt", "space_group": "P4/mmm", "share_of_atoms": 0.353, "formation_energy_eV_per_atom": -0.628, "structure_is_from": "Alexandria"}, {"formula": "Nb4RhPt3", "space_group": "C2/m", "share_of_atoms": 0.353, "formation_energy_eV_per_atom": -0.665, "structure_is_from": "OQMD"}, {"formula": "TaRh2", "space_group": "I4_1/amd", "share_of_atoms": 0.176, "formation_energy_eV_per_atom": -0.633, "structure_is_from": "our own calculations"}, {"formula": "TaNb5Pt2", "space_group": "P-4m2", "share_of_atoms": 0.118, "formation_energy_eV_per_atom": -0.46, "structure_is_from": "OQMD"}], "energy_above_that_mixture_meV_per_atom": 2}, "notes_on_the_results": {"notes": ["The relaxed crystal is itself among the listed phases, one from Alexandria.", "No lower state came from starting with parallel or opposed spins."]}, "run_times": {"relaxation_and_ground_state": ["The learned potential PET-MAD, first guess at the structure, which DFT may not use (4 atoms): 15 s on 4 vCPUs (Intel Xeon).", "r²SCAN single point, 12 runs: from 6 s (4 atoms, 490 k-points, light settings) to 20 s (8 atoms, 250 k-points, spin-polarised, light settings) on 4 vCPUs (AMD EPYC), summing to 2.2 min.", "r²SCAN relaxation (4 atoms, 588 k-points, 6 steps): 21 s on 4 vCPUs (AMD EPYC).", "r²SCAN relaxation (4 atoms, 3,168 k-points, 6 steps): 17 s on 16 vCPUs (AMD EPYC).", "r²SCAN single point with band energies (4 atoms, 686 k-points, bands at 530 k-points): 17 s on 4 vCPUs (AMD EPYC).", "r²SCAN single point with density of states (4 atoms, 2,000 k-points): 19 s on 4 vCPUs (AMD EPYC).", "r²SCAN+SOC single point with density of states (4 atoms, 2,000 k-points): 23 s on 16 vCPUs (AMD EPYC).", "Together these used 24 vCPU-minutes."]}}